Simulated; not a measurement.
{"formula": "V2RuIr", "space_group": "Amm2", "property": "Bader charges", "method": {"name": "r²SCAN, with Bader's analysis of the density", "program": "our DFT code", "known_error": "In our tests on over 100 crystals, our DFT code's and VASP's mean charges of an element differed by 0.01 e in the median, and by about 0.3 e at most, in perchlorates, where our DFT code's match a calculation with all the electrons."}, "notes": ["Sites are numbered by element in the order of the structure's list, and are given only where an element's atoms differ by 0.05 e or more.", "A Bader charge is not an oxidation state: in a salt it's usually smaller, and in an alloy it also counts how the atoms share the space.", "Our own script averages the atoms' charges, and gives any maximum of the density on a bond between two like atoms of a non-metal or metalloid to those atoms.", "Electrons between the atoms, as in an electride, count as an atom's unless the density has a maximum there.", "The values leave out spin–orbit coupling.", "The remaining notes are on the crystal's structure and ground state.", "r²SCAN can give a metal moments that are too large, or that the real one lacks, and can choose the wrong order."], "values": {"mean_charges_e": {"V": 1.14, "Ru": -0.81, "Ir": -1.47}, "charges_of_unlike_sites_e": {"V1": 1.03, "V2": 1.24, "V3": 1.07, "V4": 1.22}, "mean_basin_volumes_Å3": {"V": 9.2, "Ru": 16.7, "Ir": 19.3}}, "structure": {"cell": {"a": 4.093, "b": 6.736, "c": 7.882}, "sites": [["V", "2a", 0, 0, 0], ["V", "2a", 0, 0, 0.4391], ["V", "2b", 0.5, 0, 0.1908], ["V", "2b", 0.5, 0, 0.7548], ["Ru", "4d", 0, 0.2221, 0.722], ["Ir", "4e", 0.5, 0.2189, 0.4732]], "relaxed_in": "r²SCAN", "starting_structure": "a calculated one from the Open Quantum Materials Database"}, "ground_state": {"method": "r²SCAN", "program": "our DFT code", "energy_above_hull_meV_per_atom": 18, "magnetic_order": "antiferromagnetic"}, "run_times": {"this_property": ["Our DFT code, r²SCAN single point with Bader charges (16 atoms, 384 k-points, spin-polarised): 1.9 min on 16 vCPUs (AMD EPYC)."]}}